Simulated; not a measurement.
{"formula": "Ni3Zn2As", "space_group": "R-3m", "property": "Bader charges", "method": {"name": "r²SCAN, with Bader's analysis of the density", "program": "our DFT code", "known_error": "In our tests on over 100 crystals, our DFT code's and VASP's mean charges of an element differed by 0.01 e in the median, and by about 0.3 e at most, in perchlorates, where our DFT code's match a calculation with all the electrons."}, "notes": ["A Bader charge is not an oxidation state: in a salt it's usually smaller, and in an alloy it also counts how the atoms share the space.", "Our own script averages the atoms' charges, and gives any maximum of the density on a bond between two like atoms of a non-metal or metalloid to those atoms.", "Electrons between the atoms, as in an electride, count as an atom's unless the density has a maximum there."], "values": {"mean_charges_e": {"Ni": -0.17, "Zn": 0.43, "As": -0.35}, "mean_basin_volumes_Å3": {"Ni": 11.9, "Zn": 12.3, "As": 14.9}}, "structure": {"cell": {"a": 4.951, "c": 10.648}, "sites": [["Ni", "9d", 0.5, 0, 0.5], ["Zn", "6c", 0, 0, 0.3786], ["As", "3a", 0, 0, 0]], "relaxed_in": "r²SCAN", "starting_structure": "a calculated one from the Alexandria database"}, "ground_state": {"method": "r²SCAN", "program": "our DFT code", "energy_above_hull_meV_per_atom": 108, "magnetic_order": "none"}, "run_times": {"this_property": ["Our DFT code, r²SCAN single point with Bader charges (6 atoms, 11×11×11 k-mesh): 32 s on 4 vCPUs (Intel Xeon)."]}}